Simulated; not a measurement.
{"formula": "ScPd6Sb", "space_group": "P4/mmm", "property": "relaxed structure and formation energy", "method": {"name": "r²SCAN", "program": "dft", "known_error": "On alloys and other crystals with few anions or none in our tests, it missed measured formation enthalpies by 0.05 eV per atom and volumes by 1.5% on average. Its competing phases and elements may have used any of our builds. Put on one zero, their energies agreed within 0.13 meV per atom in nine of ten, but about one magnetic run in fifty ended in another state."}, "notes": ["A learned potential took the relaxation's first steps, and DFT finished it. No distortion of lower symmetry was looked for, except any that an order of spins or orbitals brings, so the crystal may be unstable against one.", "The values with spin–orbit coupling rest on a further run, with no atom moved. All the others leave it out.", "The hull is built from a list of measured and predicted phases of these elements, in the same method. Most of those were relaxed by a learned potential and then loosely by DFT, which in a few left the potential's cell as it was.", "In our tests the cohesive energies of 22 transition metals missed by 0.4 eV per atom on average, and a compound carries its elements' errors in proportion.", "The states at the Fermi level are averaged over about 0.1 eV.", "A label such as Pd1 counts that element's sites, in the structure's order.", "The formation energy is relative to hcp Sc (ferromagnetic in r²SCAN, unlike the real metal; the moments lower that metal by about 40 meV per Sc atom), fcc Pd (ferromagnetic in r²SCAN, unlike the real metal; the moments lower that metal by about 10 meV per Pd atom) and rhombohedral Sb.", "Our list of phases has no other structure of this formula, so none was compared."], "structure": {"cell": {"a": 5.628, "c": 4.018}, "sites": [["Sc", "1a", 0, 0, 0], ["Pd", "2f", 0, 0.5, 0], ["Pd", "4k", 0.2467, 0.2467, 0.5], ["Sb", "1c", 0.5, 0.5, 0]], "relaxed_in": "r²SCAN", "before_relaxation": {"source": "a calculated one from the Alexandria database", "space_group": "P4/mmm", "cell": {"a": 5.676, "c": 4.053}, "sites": [["Sc", "1a", 0, 0, 0], ["Pd", "2f", 0, 0.5, 0], ["Pd", "4k", 0.2467, 0.2467, 0.5], ["Sb", "1c", 0.5, 0.5, 0]]}}, "values": {"formation_energy_eV_per_atom": -0.624, "energy_above_hull_meV_per_atom": 23, "cohesive_energy_eV_per_atom": 4.52, "band_gap_eV": 0.0, "states_at_fermi_level_per_eV_per_atom": 0.31, "unenhanced_sommerfeld_coefficient_mJ_per_K2_per_mol_of_atoms": 0.72, "density_g_per_cm3": 10.51, "volume_Å3_per_atom": 15.91, "magnetic_order": "none", "formation_energy_with_spin_orbit_eV_per_atom": -0.618, "band_gap_with_spin_orbit_eV": 0.0, "states_at_fermi_level_with_spin_orbit_per_eV_per_atom": 0.3, "dimensions_of_bonding": 3, "is_polar": false, "nearest_neighbours_Å": {"Pd–Pd": 2.78, "Pd–Sb": 2.81, "Sc–Pd": 2.81}, "neighbours": {"Sc": "12 Pd at 2.81 Å [cuboctahedron]", "Pd1": "2 Sc at 2.81 Å, 2 Sb at 2.81 Å and 8 Pd at 2.83 Å [cuboctahedron]", "Pd2": "8 Pd (2 at 2.78, 4 at 2.83 and 2 at 2.85 Å), 2 Sc at 2.81 Å and 2 Sb at 2.85 Å [cuboctahedron]", "Sb": "12 Pd (4 at 2.81 and 8 at 2.85 Å) [cuboctahedron]"}, "shortest_distances_of_other_pairs_Å": {"Sc–Sb": 3.98}, "lowest_mixture_of_other_formulas": [{"formula": "ScPd3", "space_group": "Pm-3m", "share_of_atoms": 0.5, "formation_energy_eV_per_atom": -0.867, "structure_is_from": "the Materials Project"}, {"formula": "Pd20Sb7", "space_group": "R-3", "share_of_atoms": 0.45, "formation_energy_eV_per_atom": -0.439, "structure_is_from": "the Materials Project"}, {"formula": "Pd5Sb", "space_group": "C2/m", "share_of_atoms": 0.05, "formation_energy_eV_per_atom": -0.315, "structure_is_by_analogy": true}], "energy_above_that_mixture_meV_per_atom": 23}, "notes_on_the_results": {"notes": ["The relaxed crystal is itself among the listed phases, one from Alexandria.", "No lower state came from starting with parallel spins."]}, "run_times": {"relaxation_and_ground_state": ["The learned potential PET-MAD, first guess at the structure, which DFT may not use (8 atoms): 10 s on 4 vCPUs (Intel Xeon).", "r²SCAN single point, 5 runs (8 atoms): from 9 s (250 k-points, light settings) to 17 s (686 k-points) on 4 vCPUs (AMD EPYC), summing to 65 s.", "r²SCAN relaxation (8 atoms, 300 k-points, 6 steps): 21 s on 4 vCPUs (AMD EPYC).", "r²SCAN single point with band energies (8 atoms, 350 k-points, bands at 176 k-points): 18 s on 4 vCPUs (AMD EPYC).", "r²SCAN single point with density of states (8 atoms, 175 k-points, 1,400-point k-mesh for the density of states): 14 s on 4 vCPUs (AMD EPYC).", "r²SCAN+SOC single point with density of states (8 atoms, 175 k-points, 1,400-point k-mesh for the density of states): 20 s on 16 vCPUs (AMD EPYC).", "Together these used 14 vCPU-minutes."]}}